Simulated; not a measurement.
{"material": "amorphous Hf₃₇La₃₁Al₂₅Ta₇ oxide", "nominal_atomic_percent": {"Al": 9.07, "Hf": 13.43, "La": 11.25, "O": 63.7, "Ta": 2.54}, "how_its_cells_were_made": "The learned potential PET-MAD-S 1.6 cooled 6 melts of about 99 atoms (starting temperature 4300 to 4500 K) at 94 to 99 K/ps, with its pressure corrected to DFT's, to 45% of their starting temperature, and then to 300 K in a few ps. VASP, in r²SCAN+rVV10 without spin, then relaxed each glass's atoms and volume at 0 K. Springs kept the hot anions from pairing. So fast a quench leaves more disorder than a real glass has, and the composition may really crystallise or unmix.", "cell": "Number 1 of 6. One cell's values scatter about the glass's.", "atoms_in_the_cell": {"Al": 9, "Hf": 14, "La": 11, "O": 63, "Ta": 2}, "structure": {"method": "A learned potential's quench, last relaxed in r²SCAN+rVV10 by our DFT code.", "cubic_cell_side_angstrom": 11.085, "positions_angstrom": {"Al": [[0.04, 0.74, 5.67], [5.79, 4.18, 5.67], [8.66, 9.71, 10.47], [5.66, 5.9, 0.97], [4.82, 2.6, 7.59], [11.01, 9.05, 4.37], [3.95, 0.49, 0.05], [6.07, 5.45, 3.45], [9.19, 2.44, 10.33]], "Hf": [[8.18, 0.93, 7.14], [9.75, 4.47, 1.95], [8.64, 3.06, 4.64], [6.6, 0.77, 9.9], [8.11, 4.1, 7.75], [5.04, 8.92, 10.81], [1.67, 2.24, 1.86], [0.61, 0.72, 10.13], [1.89, 6.78, 5.46], [3.11, 1.99, 4.74], [5.38, 7.71, 5.38], [5.75, 6.09, 8.68], [6.05, 0.19, 4.71], [7.27, 8.85, 7.75]], "La": [[6.34, 2.42, 2.02], [0.36, 7.95, 1.21], [9.51, 0.39, 2.37], [9.67, 6.15, 9.89], [3.19, 4.06, 10.07], [3.22, 9.92, 3.41], [7.42, 8.79, 2.45], [3.49, 10.31, 7.58], [8.91, 6.64, 5.4], [10.8, 9.29, 7.91], [0.6, 3.61, 7.41]], "O": [[8.67, 2.74, 2.59], [0.65, 10.2, 5.47], [1.88, 7.9, 7.44], [6.7, 6.93, 6.93], [0.62, 4.03, 1.93], [6.91, 6.97, 3.99], [5.73, 7.64, 1.09], [10.06, 0.32, 7.05], [2.21, 6.05, 0.71], [6.96, 5.14, 1.85], [9.33, 3.99, 0.01], [7.24, 10.43, 6.26], [0.49, 7.77, 9.85], [3.72, 6.01, 8.49], [7.61, 4.56, 5.89], [0.02, 1.38, 1.02], [3.95, 0.13, 5.48], [9.88, 6.35, 1.32], [1.43, 1.82, 5.95], [2.37, 1.21, 0.1], [8.04, 2.33, 8.91], [10.06, 1.45, 4.44], [5.99, 7.97, 9.29], [3.3, 2.54, 8.41], [7.22, 1.75, 5.48], [1.52, 10.8, 8.69], [7.22, 0.19, 3.05], [9.76, 5.21, 7.68], [2.54, 3.5, 3.56], [6.41, 3.78, 3.99], [6.87, 10.02, 11.03], [10.24, 10.52, 10.04], [4.81, 1.36, 3.49], [3.42, 8.04, 5.05], [8.13, 1.33, 0.16], [5.2, 5.26, 10.53], [4.06, 10.19, 1.14], [4.51, 5.57, 2.38], [9.28, 9.33, 1.03], [2.08, 0.9, 3.25], [7.87, 10.65, 8.78], [3.25, 8.22, 10.08], [7.58, 5.38, 9.22], [9.33, 2.79, 6.64], [1.78, 5.04, 6.22], [9.38, 9.03, 3.78], [0.08, 7.53, 5.29], [4.65, 10.72, 9.72], [10.77, 2.3, 9.45], [5.23, 1.71, 0.04], [9.59, 4.75, 4.01], [5.02, 5.67, 5.06], [1.82, 6.33, 3.47], [3.15, 3.47, 1.18], [1.26, 5.27, 9.21], [4.55, 2.89, 5.88], [5.9, 1.28, 7.99], [8.7, 8.29, 9.4], [5.6, 9.33, 4.09], [8.95, 8.43, 6.8], [1.0, 9.19, 2.96], [5.83, 4.13, 7.61], [5.25, 8.96, 6.96]], "Ta": [[2.14, 7.02, 9.08], [2.6, 5.11, 2.28]]}}, "density": {"method": "The volume that VASP's r²SCAN+rVV10 gave after the learned potential's quench.", "known_error": "It was 4% from the measured density (root mean square) in 45 oxide glasses and dense films.", "g_per_cm3": 6.88}, "thermal_conductivity": {"method": "Calculated by the harmonic theory of Allen and Feldman, in r²SCAN+rVV10 without spin, by our plane-wave PAW DFT code. That relaxed the cell's atoms again at its volume, to 0.003 eV/Å, and found its force constants by perturbation theory, at 500 eV and Γ. They were interpolated to 4×4×4 wavevectors, with the long-ranged forces of the Born charges. A mode's diffusivity sums its couplings to the others by the heat flux, and we gave that sum's delta function a Gaussian's standard deviation of 1.1 meV, which is four spacings of the lower half of the modes. The modes have Bose–Einstein statistics, and the structure is frozen at every temperature. Anharmonicity, the long free paths of sound waves, any electrons' heat and a film's interfaces are left out.", "known_error": "It usually reads low, and it failed its check on films. For about 55 bulk oxide glasses at room temperature, it gave a median 0.8 of the measured value, and 0.65 to 1.1 for eight in ten. About a quarter of those were measured as diffusivities, which we multiplied by our own heat capacities. For 19 oxide and nitride films the median was 0.8 too, but that range was 0.5 to 1.6, and it predicted the changes between one laboratory's films no better than assuming none. In–Zn and In–Ga–Zn oxides read 0.45 to 0.75, and no oxide of Hf or Zr could be checked. Other temperatures are nearly unchecked, and the cold values can be much lower still, as Si₃N₄'s was at 100 K.", "cautions": ["Some of these results are doubtful; see the notes after them."], "at_300_k_w_per_m_k": 0.748, "along_x_y_and_z_at_300_k_w_per_m_k": [0.757, 0.727, 0.761], "by_temperature_w_per_m_k": {"100 K": 0.39, "150 K": 0.523, "200 K": 0.623, "250 K": 0.696, "300 K": 0.748, "400 K": 0.815, "500 K": 0.852, "600 K": 0.875}, "notes_on_the_results": {"cautions": ["In this cell, some interpolated modes away from Γ are imaginary, and are left out."]}}, "dielectric_response": {"method": "Perturbation theory in r²SCAN+rVV10 by our DFT code, on a shifted 2×2×2 mesh, with the ions' part from the harmonic modes at Γ. One soft mode can dominate that part in a cell.", "known_error": "These weren't themselves checked against measurements. In 356 oxide cells both constants were a median 2% above those of a method in VASP, whose static constant erred by about 25% against measured oxides. That one was 1.6 to 1.8 times too high for five of nine films with much La or Zr, and only 0.4 to 0.6 of the four highest measured constants, those of Nb₂O₅, SrTa₂O₆, LaLuO₃ and a bismuth borate.", "electronic_dielectric_constant": 3.88, "static_dielectric_constant": 25.3, "mean_born_charges_e": {"Al": 2.84, "Hf": 4.72, "La": 4.18, "O": -2.37, "Ta": 5.64}}, "run_times": ["r²SCAN+rVV10 relaxation, perturbation theory with a field and Allen–Feldman sums in our DFT code (99 atoms): 718 s on 16 vCPUs (AMD EPYC)."]}